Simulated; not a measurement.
{"formula": "La5InAl2", "space_group": "I4/mcm", "property": "relaxed structure and formation energy", "method": {"name": "r²SCAN", "program": "dft", "known_error": "On alloys and other crystals with few anions or none in our tests, it missed measured formation enthalpies by 0.05 eV per atom and volumes by 1.5% on average. Its competing phases and elements may have used any of our builds. Put on one zero, their energies agreed within 0.13 meV per atom in nine of ten, but about one magnetic run in fifty ended in another state."}, "notes": ["DFT took every step of the relaxation. No distortion of lower symmetry was looked for, except any that an order of spins or orbitals brings, so the crystal may be unstable against one.", "The hull is built from a list of measured and predicted phases of these elements, in the same method. Most of those were relaxed by a learned potential and then loosely by DFT, which in a few left the potential's cell as it was.", "The states at the Fermi level are averaged over about 0.1 eV.", "A label such as La1 counts that element's sites, in the structure's order.", "The formation energy is relative to double hcp La, tetragonal In and fcc Al.", "Our list of phases has no other structure of this formula, so none was compared.", "r²SCAN can give a metal moments that are too large, or that the real one lacks, and can choose the wrong order."], "structure": {"cell": {"a": 8.492, "c": 14.263}, "sites": [["La", "4c", 0, 0, 0], ["La", "16l", 0.1738, 0.6738, 0.149], ["In", "4a", 0, 0, 0.25], ["Al", "8h", 0.3858, 0.8858, 0]], "relaxed_in": "r²SCAN", "before_relaxation": {"source": "a calculated one from the Alexandria database", "space_group": "I4/mcm", "cell": {"a": 8.289, "c": 14.809}, "sites": [["La", "4c", 0, 0, 0], ["La", "16l", 0.1739, 0.6739, 0.1483], ["In", "4a", 0, 0, 0.25], ["Al", "8h", 0.3851, 0.8851, 0]]}}, "values": {"formation_energy_eV_per_atom": -0.403, "energy_above_hull_meV_per_atom": 25, "cohesive_energy_eV_per_atom": 4.06, "band_gap_eV": 0.0, "states_at_fermi_level_per_eV_per_atom": 0.79, "unenhanced_sommerfeld_coefficient_mJ_per_K2_per_mol_of_atoms": 1.85, "density_g_per_cm3": 5.58, "volume_Å3_per_atom": 32.14, "magnetic_order": "ferromagnetic", "kind_of_order_is_decided_in_this_method": true, "net_moment_μB_per_formula_unit": 0.39, "dimensions_of_bonding": 3, "is_polar": false, "nearest_neighbours_Å": {"Al–Al": 2.74, "La–Al": 3.28, "La–In": 3.45}, "neighbours": {"La1": "4 Al at 3.42 Å, 2 In at 3.57 Å and 8 La at 3.79 Å", "La2": "3 Al (2 at 3.28 and 1 at 3.32 Å), 7 La at 3.41 to 4.25 Å and 2 In at 3.45 Å", "In": "10 La (8 at 3.45 and 2 at 3.57 Å)", "Al": "1 Al at 2.74 Å and 8 La (4 at 3.28, 2 at 3.32 and 2 at 3.42 Å)"}, "lowest_mixture_of_other_formulas": [{"formula": "LaAl", "space_group": "Cmcm", "share_of_atoms": 0.5, "formation_energy_eV_per_atom": -0.466, "structure_is_from": "the Materials Project"}, {"formula": "La3In", "space_group": "P6_3/mmc", "share_of_atoms": 0.5, "formation_energy_eV_per_atom": -0.392, "structure_is_by_analogy": true}], "energy_above_that_mixture_meV_per_atom": 25}, "notes_on_the_results": {"notes": ["The La₃In in the mixture lies 6 meV per atom below a measured form, which is in space group Pm-3m (COD 1538828)."]}, "run_times": {"relaxation_and_ground_state": ["The learned potential PET-MAD, first guess at the structure, which DFT may not use (16 atoms): 12 s on 4 vCPUs (AMD EPYC).", "r²SCAN single point, 9 runs (16 atoms): from 15 s (75 k-points, light settings) to 56 s (4×4×4 k-mesh, spin-polarised, light settings) on 4 vCPUs (AMD EPYC), summing to 5.4 min.", "r²SCAN single point, 19 runs: from 10 s (16 atoms, 200 k-points) to 2.7 min (32 atoms, 64 k-points, spin-polarised, light settings) on 16 vCPUs (AMD EPYC), summing to 14 min.", "r²SCAN relaxation, 6 runs (16 atoms): from 8 s (75 k-points, 2 steps) to 43 s (75 k-points, spin-polarised, 6 steps) on 16 vCPUs (AMD EPYC), summing to 2.5 min.", "r²SCAN single point with band energies (16 atoms, 200 k-points, bands at 61 k-points, spin-polarised): 63 s on 16 vCPUs (AMD EPYC).", "Together these used 5.0 vCPU-hours."]}}